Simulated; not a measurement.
{"formula": "Mg2InPN4", "space_group": "Pmn2_1", "property": "lattice thermal conductivity", "of": {"temperature_K": 600}, "method": {"name": "the phonons' Boltzmann equation with three-phonon, four-phonon and isotope scattering, and wave-like tunnelling between branches, on forces from r²SCAN", "program": "The DFT code, phono3py 4.13 and FourPhonon 1.3, with our own scripts for the force constants", "known_error": "In our test of r²SCAN near 300 K on 44 crystals that are bonded in three dimensions, it lay typically 13% above single crystals' measured values and 50% above polycrystals', and one in ten was off by a factor of 2."}, "notes": ["The crystal is taken as perfectly ordered, and any mixing of its elements on one kind of site, as in a solid solution, would usually lower the conductivity, and greatly if their masses differ widely.", "The conductivity is a mean over directions, for the perfect lattice as it is at 0 K, whether or not that survives to this temperature.", "The force constants were fitted to the forces in 86 randomly displaced supercells, with Born charges found by perturbation theory with r²SCAN.", "The strongest bonds set the cubic forces' share, which says little of a loosely held atom.", "The carriers' medians are weighted by the heat that each mode carries, and that of the free path needn't be the product of the other two. These medians follow whichever modes still carry the heat, so more scattering can raise them.", "Branches are counted from the lowest at each wavevector.", "The phonons' mesh has 441 wavevectors, and a listed mode's share of the heat is that of all its equivalent wavevectors together. The modes nearest Γ also stand for the longer waves that the mesh misses, so their shares, and those of the lowest frequencies, depend on the mesh.", "Tunnelling between branches is in the conductivity, and is left out of the shares of the heat and of the medians.", "The grains' walls are taken to scatter every phonon. The values by axis within one grain have the bulk crystal's tunnelling.", "An element's sites are numbered in the order in which the structure lists them.", "Wavevectors q are in the reciprocal axes of the conventional cell.", "The remaining notes are on the crystal's structure and ground state.", "The gap in r²SCAN is typically 20 to 30% too narrow, by our tests."], "structure": {"cell": {"a": 6.433, "b": 5.662, "c": 5.23}, "sites": [["Mg", "4b", 0.2472, 0.169, 0], ["In", "2a", 0, 0.3522, 0.4981], ["P", "2a", 0, 0.676, 0.9925], ["N", "2a", 0, 0.3938, 0.0828], ["N", "2a", 0, 0.6898, 0.6775], ["N", "4b", 0.2078, 0.8188, 0.1046]], "relaxed_in": "r²SCAN", "starting_structure": "a calculated one from the Alexandria database"}, "values": {"conductivity_W_per_m_K": 13, "conductivity_by_axis_W_per_m_K": {"a": 14, "b": 10, "c": 14}, "isotopically_pure_conductivity_W_per_m_K": 13, "conductivity_in_100_nm_grains_W_per_m_K": 6.1, "conductivity_by_axis_within_one_100_nm_grain_W_per_m_K": {"a": 7.2, "b": 4.7, "c": 6.3}, "frequency_below_which_heat_is_carried_in_100_nm_grains_cm-1": {"50%": 94, "90%": 319}, "percent_of_heat_by_the_lowest_three_branches_in_100_nm_grains": 62, "lattice_thermal_diffusivity_mm2_per_s": 4.1, "isochoric_heat_capacity_MJ_per_m3_K": 3.07, "heat_carriers": {"median_free_path_nm": 140, "median_speed_km_per_s": 3.9, "median_lifetime_ps": 28, "percent_of_heat_capacity_that_carries_half_the_heat": 0.32}, "frequency_below_which_heat_is_carried_cm-1": {"50%": 63, "90%": 237}, "percent_of_heat_by_frequency_cm-1": {"0 to 50": 32, "50 to 100": 45, "100 to 150": 8, "150 to 200": 1, "200 to 250": 4, "250 to 300": 3, "300 to 350": 2, "over 350": 3}, "percent_of_heat_by_branch": {"1": 32, "2": 29, "3": 20, "4": 2, "5": 1, "6": 1, "7 to 48": 14}, "modes_that_carry_the_most_heat": [{"branch": 3, "at": "q = (1/7, 0, 0)", "equivalent_wavevectors": 2, "frequency_cm-1": 59, "speed_km_per_s": 7.6, "lifetime_ps": 55, "percent_of_heat": 4.5}, {"branch": 1, "at": "q = (0, 0, 1/9)", "equivalent_wavevectors": 2, "frequency_cm-1": 28, "speed_km_per_s": 3.9, "lifetime_ps": 210, "percent_of_heat": 4.2}, {"branch": 2, "at": "q = (0, 1/7, 0)", "equivalent_wavevectors": 2, "frequency_cm-1": 35, "speed_km_per_s": 4.1, "lifetime_ps": 150, "percent_of_heat": 4.2}, {"branch": 2, "at": "q = (0, 0, 1/9)", "equivalent_wavevectors": 2, "frequency_cm-1": 30, "speed_km_per_s": 4.1, "lifetime_ps": 160, "percent_of_heat": 3.7}, {"branch": 1, "at": "q = (1/7, 0, 1/9)", "equivalent_wavevectors": 4, "frequency_cm-1": 41, "speed_km_per_s": 4.1, "lifetime_ps": 78, "percent_of_heat": 3.1}, {"branch": 1, "at": "q = (1/7, 1/7, 1/9)", "equivalent_wavevectors": 8, "frequency_cm-1": 55, "speed_km_per_s": 3.9, "lifetime_ps": 44, "percent_of_heat": 3.1}, {"branch": 3, "at": "q = (0, 0, 1/9)", "equivalent_wavevectors": 2, "frequency_cm-1": 61, "speed_km_per_s": 8.1, "lifetime_ps": 34, "percent_of_heat": 3.0}, {"branch": 2, "at": "q = (1/7, 0, 0)", "equivalent_wavevectors": 2, "frequency_cm-1": 32, "speed_km_per_s": 4.3, "lifetime_ps": 110, "percent_of_heat": 2.9}], "heat_capacity_weighted_anharmonic_linewidth_percent_of_frequency": 1.4, "cubic_forces_at_classical_thermal_displacements_percent_of_harmonic": 19, "four_phonon_percent_of_heat_carrying_phonons_scattering": 5, "tunnelling_percent_of_conductivity": 3}, "ground_state": {"method": "r²SCAN", "program": "dft", "energy_above_hull_meV_per_atom": 8, "magnetic_order": "none"}, "notes_on_the_results": {"notes": ["The conductivity would be 6% higher without four-phonon scattering, and unchanged in the relaxation-time approximation.", "Our own correction for the longest sound waves, which phono3py's mesh samples poorly, gives 20% of the conductivity.", "Tunnelling isn't calculated again for the mean values without four-phonon scattering, with one isotope of each element and in grains, but is held at 0.35 W/(m K).", "By the fitted force constants, the lowest optical mode at Γ is 111 cm⁻¹, moving the atoms mostly along a, with 84% of its kinetic energy on In and 10% on N (10% on N3); and the lowest mode of the waves that double the cell, at q = (0, 1/2, 0), is 78 cm⁻¹, moving the atoms mostly along a, with 65% of its kinetic energy on In, 16% on N (11% on N3) and 10% on P.", "A separate calculation of its harmonic spectrum, by frozen waves, found no imaginary mode at its own wavevectors."]}, "run_times": {"this_property": ["Drawing of randomly displaced supercells: 2 s on 4 vCPUs (AMD EPYC).", "r²SCAN single point, 62 runs: from 6 s (80 atoms, 4 k-points) to 15 s (80 atoms, 9 k-points) on 16 vCPUs (AMD EPYC), summing to 11 min.", "r²SCAN single point, 28 runs: from 12 s (48 atoms, 4 k-points) to 21 s (80 atoms, 3 k-points) on 4 vCPUs (AMD EPYC), summing to 7.9 min.", "r²SCAN DFPT permittivity and Born charges with their ground state (16 atoms, 96 k-points, further k-points of its own for the field's response): 29 s on 16 vCPUs (AMD EPYC).", "phono3py and FourPhonon, phonon Boltzmann transport with three-phonon scattering and randomly sampled four-phonon processes, after a fit of force constants to given forces (16 atoms, 441 three-phonon q-points): 2.8 min on 16 vCPUs (AMD EPYC).", "Together these used 4.4 vCPU-hours."]}}